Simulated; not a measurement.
{"formula": "ZnO", "crystal": "ZnO", "space_group": "P6_3mc", "property": "how much a point defect lowers the lattice thermal conductivity", "of": {"defect": "C on O's site", "site": "2b (0.3333, 0.6667, 0.3793)", "charge": 0, "unpaired_electrons": 2, "guest's_distance_from_that_site_in_r²SCAN_Å": 0.02, "masses_amu": {"C": 12.0, "O": 16.0}, "1e20_per_cm3_as_percent_of_the_atoms": 0.12}, "series": ["Defects on O's site in ZnO, at a charge of 0, as scatterers of heat", "C on O's site in ZnO, at each charge, as a scatterer of heat", "C on O's site in different crystals, at a charge of 0, as a scatterer of heat"], "method": {"programs": "VASP 6.6.1 for the forces, phono3py 4.13 for three-phonon scattering and the Boltzmann equation, FourPhonon 1.3 for four-phonon scattering, and our own scripts for the sum over the three lowest branches, isotope scattering (by Tamura's formula), relaxations, force constants and T-matrix", "steps": ["The defect's spin and starting structure were taken from a separate search of ours in VASP, among several structures. By that search's energies in r²SCAN, set against HSE06's band edges, this is its stable charge for Fermi levels from 1.58 to 2.2 eV above the valence-band top, in a gap of 2.54 eV.", "It was relaxed in r²SCAN in supercells of 72 and 192 sites, and from r²SCAN's structure in HSE06 and in PBEsol in 72, each at that method's own lattice constants, with its spin held. Since one k-point can distort a defect in the small supercell, r²SCAN relaxed it there with 3 symmetric ones, and the force that one alone then leaves was taken out of the other two methods' relaxations. Its distances and stretching constants are given for the large supercell in r²SCAN, and for the small one in the other two. ", "In each of those, force constants were calculated for the guest and its first neighbours, and for any far-moved or spin-bearing atoms and their neighbours, by moves of ±0.02 Å, with symmetry used for equivalent atoms. In r²SCAN's small supercell that was done for the nearest 18 atoms, out to about the second neighbours, and every method takes the outer ones' part from there. HSE06 and PBEsol take the change from the small supercell to the large one from r²SCAN. Further out, to about 9 Å, the change in the force constants comes from the defect's strain and the pure crystal's third-order constants.", "Each phonon's rate of scattering is the T-matrix's, which holds to all orders for one defect in an endless crystal (after Mingo and others, 2010). It's averaged over the defect's orientations, multiplied by the concentration, and added to the phonon's other rates. A rate that is given for a frequency is a weighted mean over the phonons within about 12% of it, each scaled to it as the fourth power (or within about 20% and as the square, for the pure crystal's). So near a sharp resonance it can be far from the rate at that very frequency. Mass and bonds interfere, so their separate parts don't add up to the whole. A resonance here is a frequency at which one scattering channel's phase shift rises through an odd multiple of π/2, where that channel scatters as strongly as it can. It may be sharp or very broad, and is counted only if the shift goes on by at least 0.1π before it falls back. The shifts are found with the crystal's spectrum smoothed over about 0.2% of its highest frequency, so a resonance that needs a sharper feature of that spectrum, such as a flat band's edge, isn't counted. In 200 tests on coarser grids of frequencies and wavevectors, 96% gave the same result within 3%. In the others the lowest resonance moved by up to 60%, or was found on only one grid.", "The pure crystal was relaxed in each method, at 0 K and with no thermal expansion. HSE06's was relaxed in r²SCAN with the hybrid's change in the forces and stress added, as found in a supercell of 72 atoms.", "Its harmonic force constants come from moving each atom by ±0.02 Å, in r²SCAN in a supercell of 192 atoms. HSE06's and PBEsol's are those, plus the method's own difference from r²SCAN in 72 atoms. Each supercell has one k-point, away from Γ, and a cutoff of 420 eV. The dipoles' long-range part has VASP's Born charges in PBEsol, and the electronic permittivity in r²SCAN from our DFT code. It's multiplied by 1.09 in HSE06 and 0.88 in PBEsol, as fitted to their distant force constants.", "Its third- and fourth-order constants were fitted to the forces in small, randomly shaken supercells, in r²SCAN and in PBEsol. HSE06 has no fit of its own. It takes r²SCAN's, with the third order multiplied by 0.94, the ratio of the two methods' cubic forces in one shaken supercell.", "The conductivity is the lattice's alone, with three-phonon, four-phonon and natural isotope scattering, and is a mean over directions unless one is named. Relaxation times were summed over a mesh of 10,625 wavevectors, except in the three lowest branches, which our own script summed over 6,000 distinct ones that crowd towards Γ. There the three- and four-phonon rates are interpolated, with the three-phonon ones near Γ calculated on meshes two and four times as fine. For longer waves than were calculated, both are taken to fall as the square of the frequency. What the full solution of the Boltzmann equation adds to the relaxation times' result was taken from a mesh of 2,025 wavevectors, and the tunnelling between branches was added."], "known_error": "This method missed our pass mark against measurements at 300 K. For 11 impurities that give few free carriers, r²SCAN's added thermal resistivity is typically off by a factor of 1.6, either way, where the mark was 1.5. The worst three are off by 2.5 to 3, and the conductivity itself typically by 22%. Of 21 pairs of their samples that differ clearly, 15 are in the right order. A twelfth impurity gave no result. No oxide is in that check. The change in the force constants is cut off beyond the nearest atoms, in every method alike. Against r²SCAN's own forces for a frozen sound wave, on ten dopants, that put the bonds' part of the scattering off by about 10% in the middle of the acoustic band, and by a typical factor of 1.5 (2.7 at worst) at the lowest frequencies tested, either way. Against published calculations of 12 defects, r²SCAN's added resistivity is within 40% for nine. For three shallow dopants it's about two to four times smaller than theirs, which we haven't explained."}, "results": {"r²SCAN": {"mean_conductivity_at_300_K_W_per_m_K": {"pure": 45.6, "1e17 per cm³": 45.6, "1e18 per cm³": 45.4, "1e19 per cm³": 43.8, "1e20 per cm³": 33.7, "1e21 per cm³": 14.1}, "defects_per_cm3_that_lower_it_by": {"a tenth": 2.8e+19, "half": 3.6e+20}, "with_1e20_defects_per_cm3": {"fall_at_300_K_percent": 26, "added_thermal_resistivity_at_300_K_m_K_per_kW": 7.7, "conductivity_at_300_K_with_part_of_the_scattering_W_per_m_K": {"the change of mass alone": 45.5, "the change of the bonds alone": 33.6}, "other_conductivities_W_per_m_K": {"across c, at 300 K": {"pure": 44.1, "with_defects": 32.4}, "along c, at 300 K": {"pure": 48.6, "with_defects": 36.4}, "at 200 K": {"pure": 77.9, "with_defects": 48.9}, "at 400 K": {"pure": 31.5, "with_defects": 25.3}, "at 600 K": {"pure": 18.9, "with_defects": 16.5}, "with boundaries that limit free paths to 20 nm, at 300 K": {"pure": 11.0, "with_defects": 10.0}, "with boundaries that limit free paths to 100 nm, at 300 K": {"pure": 22.2, "with_defects": 18.4}, "with boundaries that limit free paths to 1000 nm, at 300 K": {"pure": 36.3, "with_defects": 27.3}}, "below_which_half_of_the_heat_is_carried_by_relaxation_times_at_300_K": {"frequency_THz": {"pure": 2.4}, "free_path_nm": {"pure": 98}}, "mean_scattering_rates_of_phonons_at_300_K_per_ns": {"1.5 THz": {"by_the_defects": 7.8, "by_their_mass_alone": 0.0029, "by_their_bonds_alone": 7.9, "in_the_pure_crystal": 14}, "2 THz": {"by_the_defects": 22, "by_their_mass_alone": 0.0089, "by_their_bonds_alone": 22, "in_the_pure_crystal": 22}, "3 THz": {"by_the_defects": 25, "by_their_mass_alone": 0.072, "by_their_bonds_alone": 25, "in_the_pure_crystal": 72}, "4 THz": {"by_the_defects": 18, "by_their_mass_alone": 0.066, "by_their_bonds_alone": 18, "in_the_pure_crystal": 120}}}, "lowest_resonance": "none up to 5.8 THz, below which over 90% of the pure crystal's heat is carried", "the_guest's_neighbours": [{"to": "2 Zn", "distance_Å": 1.99, "stretching_constant_eV_per_Å2": 5.7}, {"to": "2 Zn", "distance_Å": 2.01, "stretching_constant_eV_per_Å2": 4.9}], "O's_neighbours_in_the_pure_crystal": [{"to": "3 Zn", "distance_Å": 1.97, "stretching_constant_eV_per_Å2": 6.0}, {"to": "1 Zn", "distance_Å": 1.98, "stretching_constant_eV_per_Å2": 5.6}], "principal_stiffnesses_against_moving_that_atom_alone_eV_per_Å2": {"C": [8.1, 8.6, 14.5], "O in the pure crystal": [12.5, 13.2, 13.2]}}, "HSE06": {"mean_conductivity_at_300_K_W_per_m_K": {"pure": 51.5, "1e17 per cm³": 51.5, "1e18 per cm³": 51.0, "1e19 per cm³": 47.1, "1e20 per cm³": 31.0, "1e21 per cm³": 11.3}, "defects_per_cm3_that_lower_it_by": {"a tenth": 1.2e+19, "half": 1.7e+20}, "with_1e20_defects_per_cm3": {"fall_at_300_K_percent": 40, "added_thermal_resistivity_at_300_K_m_K_per_kW": 13, "conductivity_at_300_K_with_part_of_the_scattering_W_per_m_K": {"the change of mass alone": 51.5, "the change of the bonds alone": 30.8}, "other_conductivities_W_per_m_K": {"across c, at 300 K": {"pure": 50.4, "with_defects": 30.2}, "along c, at 300 K": {"pure": 53.7, "with_defects": 32.6}, "at 200 K": {"pure": 88.8, "with_defects": 42.8}, "at 400 K": {"pure": 35.4, "with_defects": 24.0}, "at 600 K": {"pure": 21.1, "with_defects": 16.3}, "with boundaries that limit free paths to 20 nm, at 300 K": {"pure": 11.0, "with_defects": 9.66}, "with boundaries that limit free paths to 100 nm, at 300 K": {"pure": 22.6, "with_defects": 17.1}, "with boundaries that limit free paths to 1000 nm, at 300 K": {"pure": 39.1, "with_defects": 24.6}}, "below_which_half_of_the_heat_is_carried_by_relaxation_times_at_300_K": {"frequency_THz": {"pure": 2.3}, "free_path_nm": {"pure": 140}}, "mean_scattering_rates_of_phonons_at_300_K_per_ns": {"1.5 THz": {"by_the_defects": 21, "by_their_mass_alone": 0.0025, "by_their_bonds_alone": 21, "in_the_pure_crystal": 11}, "2 THz": {"by_the_defects": 48, "by_their_mass_alone": 0.0075, "by_their_bonds_alone": 49, "in_the_pure_crystal": 18}, "3 THz": {"by_the_defects": 37, "by_their_mass_alone": 0.056, "by_their_bonds_alone": 39, "in_the_pure_crystal": 66}, "4 THz": {"by_the_defects": 23, "by_their_mass_alone": 0.062, "by_their_bonds_alone": 23, "in_the_pure_crystal": 130}}}, "lowest_resonance": "none up to 5.7 THz, below which over 90% of the pure crystal's heat is carried", "the_guest's_neighbours": [{"to": "2 Zn", "distance_Å": 2.02, "stretching_constant_eV_per_Å2": 4.6}, {"to": "1 Zn", "distance_Å": 2.04, "stretching_constant_eV_per_Å2": 4.1}, {"to": "1 Zn", "distance_Å": 2.04, "stretching_constant_eV_per_Å2": 3.6}], "O's_neighbours_in_the_pure_crystal": [{"to": "3 Zn", "distance_Å": 1.98, "stretching_constant_eV_per_Å2": 5.6}, {"to": "1 Zn", "distance_Å": 1.99, "stretching_constant_eV_per_Å2": 5.2}], "principal_stiffnesses_against_moving_that_atom_alone_eV_per_Å2": {"C": [6.6, 6.8, 13.7], "O in the pure crystal": [12.5, 13.2, 13.2]}}, "PBEsol": {"mean_conductivity_at_300_K_W_per_m_K": {"pure": 44.0, "1e17 per cm³": 43.9, "1e18 per cm³": 43.8, "1e19 per cm³": 42.6, "1e20 per cm³": 34.6, "1e21 per cm³": 16.0}, "defects_per_cm3_that_lower_it_by": {"a tenth": 3.8e+19, "half": 4.8e+20}, "with_1e20_defects_per_cm3": {"fall_at_300_K_percent": 21, "added_thermal_resistivity_at_300_K_m_K_per_kW": 6.1, "conductivity_at_300_K_with_part_of_the_scattering_W_per_m_K": {"the change of mass alone": 43.9, "the change of the bonds alone": 34.6}, "other_conductivities_W_per_m_K": {"across c, at 300 K": {"pure": 42.8, "with_defects": 33.5}, "along c, at 300 K": {"pure": 46.3, "with_defects": 37.0}, "at 200 K": {"pure": 75.2, "with_defects": 51.8}, "at 400 K": {"pure": 30.4, "with_defects": 25.6}, "at 600 K": {"pure": 17.9, "with_defects": 16.2}, "with boundaries that limit free paths to 20 nm, at 300 K": {"pure": 10.4, "with_defects": 9.47}, "with boundaries that limit free paths to 100 nm, at 300 K": {"pure": 20.8, "with_defects": 17.6}, "with boundaries that limit free paths to 1000 nm, at 300 K": {"pure": 34.5, "with_defects": 27.4}}, "below_which_half_of_the_heat_is_carried_by_relaxation_times_at_300_K": {"frequency_THz": {"pure": 2.2}, "free_path_nm": {"pure": 110}}, "mean_scattering_rates_of_phonons_at_300_K_per_ns": {"1.5 THz": {"by_the_defects": 4.4, "by_their_mass_alone": 0.0031, "by_their_bonds_alone": 4.4, "in_the_pure_crystal": 13}, "2 THz": {"by_the_defects": 14, "by_their_mass_alone": 0.0095, "by_their_bonds_alone": 15, "in_the_pure_crystal": 22}, "3 THz": {"by_the_defects": 24, "by_their_mass_alone": 0.074, "by_their_bonds_alone": 24, "in_the_pure_crystal": 77}, "4 THz": {"by_the_defects": 18, "by_their_mass_alone": 0.062, "by_their_bonds_alone": 18, "in_the_pure_crystal": 120}}}, "lowest_resonance": "none up to 5.6 THz, below which over 90% of the pure crystal's heat is carried", "the_guest's_neighbours": [{"to": "4 Zn", "distance_Å": 1.98, "stretching_constant_eV_per_Å2": 6.1}], "O's_neighbours_in_the_pure_crystal": [{"to": "4 Zn", "distance_Å": 1.97, "stretching_constant_eV_per_Å2": 5.6}], "principal_stiffnesses_against_moving_that_atom_alone_eV_per_Å2": {"C": [9.0, 9.8, 14.4], "O in the pure crystal": [12.1, 12.6, 12.6]}}}, "agreement": "At 300 K, 1e20 of these defects per cm³ lower the mean conductivity by 26% in r²SCAN, 40% in HSE06 and 21% in PBEsol. So the methods disagree on the added resistivity, whose largest value is 2.10 times the smallest. Beside that of the O that it replaces, the guest's mean stiffness is 20% lower in r²SCAN, 30% lower in HSE06 and 11% lower in PBEsol. In every method the change of the bonds alone scatters more than that of mass. None of them has a resonance in the range that was searched.", "structure": {"host": {"cell_in_Å": {"r²SCAN": {"a": 3.241, "c": 5.22}, "HSE06": {"a": 3.255, "c": 5.244}, "PBEsol": {"a": 3.236, "c": 5.225}}, "sites_in_r²SCAN": [["Zn", "2b", 0.3333, 0.6667, -0.0003], ["O", "2b", 0.3333, 0.6667, 0.3793]], "starting_structure": "a measured one from the Crystallography Open Database"}, "the_guest's_place_in_r²SCAN_as_fractions_of_the_cell": [0.336, 0.673, 0.38], "nearby_atoms_in_r²SCAN_in_Å_from_the_guest_with_x_along_a_and_y_in_the_plane_of_a_and_b": [["C", 0.0, 0.0, 0.0], ["Zn", -0.1, 1.86, 0.69], ["Zn", 1.65, -0.99, 0.52], ["Zn", 0.09, -0.09, -2.0], ["Zn", -1.68, -0.89, 0.68], ["O", 1.62, -0.95, 2.54], ["O", 0.01, 1.81, -2.62], ["O", 1.56, 2.77, 0.03], ["Zn", 0.01, -0.01, 3.2], ["O", -1.59, -0.95, -2.63], ["O", -1.63, -2.77, 0.02], ["O", -1.65, -0.95, 2.65], ["O", -0.02, 1.9, 2.67], ["O", 3.28, -0.02, -0.02], ["O", -1.66, 2.84, 0.0], ["O", -3.29, 0.0, -0.01], ["O", 1.65, -2.87, -0.03], ["O", 1.69, -1.0, -2.69]]}, "notes": {"on all the methods": ["These values are for this defect alone, spread at random, with no clusters or precipitates. The higher concentrations may be far more than the crystal can dissolve.", "Scattering by the defect's spin, or by its hopping between equivalent distortions, is left out.", "Spin–orbit coupling is left out.", "In r²SCAN, the added resistivity at 1e20 per cm³ changes by 3.5% without the finest mesh of wavevectors, by relaxation times, and by 15% if the second neighbours' own force constants come from the strain alone.", "In the small supercell, one k-point leaves a force of up to 0.16 eV/Å in r²SCAN on the structure that was relaxed with several. So the defect feels its periodic images strongly there, and the other methods' differences from r²SCAN are less sure.", "The pure crystal's own force constants and scattering rates were calculated once beforehand, in 715 core-hours, which the runs below leave out."]}, "run_times": ["r²SCAN relaxation in VASP, 4 runs (72 to 192 atoms): 1,687 to 4,634 s each on 32 vCPUs (AMD EPYC).", "r²SCAN relaxation in VASP (72 atoms): 393 s on 16 vCPUs (AMD EPYC).", "r²SCAN force constants in VASP, 18 runs (72 atoms): 1,145 to 3,288 s each on 16 vCPUs (AMD EPYC, Intel Xeon).", "the change in the force constants, and the supercell's stability, 8 runs: 2 s each on 4 vCPUs (AMD EPYC, Intel Xeon).", "r²SCAN force constants in VASP, 5 runs (192 atoms): 6,936 to 8,447 s each on 32 vCPUs (AMD EPYC, Intel Xeon).", "the T-matrix, and the Boltzmann equation in phono3py, 3 runs: 156 to 293 s each on 16 vCPUs (AMD EPYC, Intel Xeon).", "the scattering's phase shifts, for any resonances, 3 runs: 53 to 89 s each on 16 vCPUs (AMD EPYC).", "HSE06 relaxation in VASP, 2 runs (72 atoms): 884 to 1,906 s each on 32 vCPUs (AMD EPYC, Intel Xeon).", "HSE06 single point, with the orbitals' phases, in VASP (72 atoms): 793 s on 32 vCPUs (Intel Xeon).", "HSE06 force constants in VASP, 5 runs (72 atoms): 2,947 to 4,169 s each on 32 vCPUs (AMD EPYC, Intel Xeon).", "PBEsol relaxation in VASP (72 atoms): 462 s on 16 vCPUs (Intel Xeon).", "PBEsol force constants in VASP, 2 runs (72 atoms): 961 to 1,988 s each on 16 vCPUs (Intel Xeon)."]}